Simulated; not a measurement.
{"material": "amorphous Al₅₉Ba₁₄Hf₁₄Si₁₃ oxynitride with 48% N", "family": "amorphous high-κ oxides", "design": {"base": "Al", "second": "Si", "second_percent": 13, "third": "Hf", "third_percent": 14, "fourth": "Ba", "fourth_percent": 14, "nitrogen": 48}, "nominal_atomic_percent": {"Al": 26.08, "Ba": 6.19, "Hf": 6.19, "N": 26.78, "O": 29.01, "Si": 5.75}, "method": "One cell of this glass, which learned potentials quenched from the melt and DFT then relaxed. One cell's values scatter about the glass's. Springs kept the hot anions from pairing. So fast a quench leaves more disorder than a real glass has, and the composition may really crystallise or unmix. VASP then calculated the cells in r²SCAN+rVV10 at one k-point, without spin. A cell counts as relaxed if no force is over 0.15 eV/Å. A learned potential proposes how the ions follow a strain or a field, and directions in which it slides are pinned. That can leave one cell's modulus a fifth too high. The moduli are Voigt's averages, an upper bound. Neighbours are counted within 1.32 times the cation's usual distance to its three nearest anions, and their means are over the cations. The mean bond length averages each kind of bond's median. The formation energy is from the elements' crystals and molecules, whose runs had their own cutoff and k-meshes, with no correction. The electrons' responses are plain r²SCAN's. The spectrum is of independent electrons on a finer mesh, with the empty bands raised by HSE06's shift. Tauc's line is fitted where α is 30,000 to 200,000 per cm, and no gap is given where it ends well below the cells' lowest transitions. The index is at 633 nm, from ε∞ in a finite field, with that spectrum's dispersion.", "check_against_measurements": {"summary": "Against measurements on dense films and bulk glasses of oxides and oxynitrides, this method's mean error, and its root-mean-square error in a change, were: density 1% low and 5% (45 cases); Young's modulus 18% low and 21% (29 cases); index 1% high and 3% (34 cases); dielectric constant κ 3% low and 37% (76 cases); Tauc gap 13% low and 23% (31 cases, and 1 with no value). Over amorphous materials of all sorts, they were 1% high and 2% for 50 bond lengths, and 1% high and 13% for 53 coordination numbers. No formation energy or thermal conductivity was compared.", "properties": {"density": {"bar": "met", "least_change_taken_as_resolved": "12%"}, "Young's modulus": {"bar": "missed, with an error in a change of 21% (23% among films), against a bar of 11% and 64% for predicting no change", "least_change_taken_as_resolved": "26%"}, "refractive index": {"bar": "missed, with an error in a change of 4.1% among films, against a bar of 3.5% and 19% for predicting no change", "least_change_taken_as_resolved": "7%"}, "dielectric constant κ": {"bar": "missed, with an error in a change of 37% (45% among films), against a bar of 15% and 90% for predicting no change", "least_change_taken_as_resolved": "57%"}, "Tauc gap": {"bar": "missed, with an error in a change of 23%, against a bar of 9% and 39% for predicting no change", "least_change_taken_as_resolved": "26%"}, "mean bond length": {"bar": "missed, with an error in a change of 2.7% among films, against a bar of 2% and 22% for predicting no change", "least_change_taken_as_resolved": "4%"}, "mean coordination number": {"bar": "missed, with an error in a change of 13% (15% among films), against a bar of 10% and 69% for predicting no change", "least_change_taken_as_resolved": "17%"}}}, "atoms_in_the_cell": {"Al": 26, "Ba": 7, "Hf": 6, "N": 26, "O": 29, "Si": 5}, "density_g_per_cm3": 4.542, "youngs_modulus_gpa": 104.436, "mean_coordination": 4.795, "mean_bond_length_angstrom": 2.12, "formation_energy_ev_per_atom": -2.301, "static_dielectric_constant": 12.522, "refractive_index": 1.95, "tauc_gap_ev": 3.851, "bulk_modulus_gpa": 82.669, "shear_modulus_gpa": 40.496, "electronic_dielectric_constant": 3.664, "hse06_gap_between_levels_at_gamma_ev": 3.257, "failures": [], "structure_from_the_learned_potential": {"cubic_cell_side_angstrom": 11.065, "positions_angstrom": {"Al": [[6.7, 7.524, 8.002], [10.983, 6.917, 0.51], [10.104, 8.211, 8.705], [10.385, 10.412, 2.464], [2.095, 7.196, 5.309], [9.253, 6.136, 3.352], [10.113, 2.101, 2.301], [4.854, 5.763, 9.449], [0.645, 9.118, 6.694], [5.716, 10.088, 6.994], [6.79, 1.199, 8.546], [3.957, 0.009, 8.41], [8.117, 3.158, 3.3], [0.897, 3.938, 0.266], [0.436, 7.887, 3.436], [8.927, 8.446, 1.037], [8.345, 9.856, 7.525], [6.912, 3.782, 9.6], [8.946, 4.296, 0.833], [1.678, 1.509, 9.485], [0.022, 3.758, 4.696], [2.669, 9.91, 2.544], [1.671, 9.217, 9.876], [4.323, 2.81, 8.135], [2.879, 10.194, 5.73], [2.882, 4.424, 5.64]], "Ba": [[10.111, 0.938, 6.007], [4.72, 1.517, 4.485], [5.813, 9.672, 0.349], [7.38, 4.471, 6.451], [5.833, 8.699, 4.139], [9.484, 0.814, 10.465], [4.762, 2.313, 0.631]], "Hf": [[10.509, 3.962, 8.42], [10.46, 6.171, 6.13], [8.32, 6.589, 10.084], [1.423, 6.399, 8.775], [6.259, 5.903, 1.305], [2.892, 6.841, 1.228]], "N": [[1.038, 4.64, 9.642], [7.326, 4.64, 0.082], [6.27, 6.288, 3.294], [1.439, 5.205, 1.476], [1.638, 7.5, 10.847], [1.827, 3.903, 4.201], [6.292, 10.93, 2.695], [0.897, 8.451, 8.421], [0.19, 0.814, 1.847], [8.796, 10.193, 1.365], [7.363, 7.494, 0.608], [2.114, 6.821, 3.437], [10.303, 6.313, 8.149], [6.57, 5.935, 8.785], [3.449, 1.542, 9.128], [0.337, 7.877, 5.288], [8.252, 1.864, 1.994], [8.142, 8.345, 8.571], [2.837, 8.443, 6.349], [9.9, 8.076, 10.563], [10.077, 7.451, 2.271], [4.231, 11.023, 6.589], [5.355, 8.321, 7.235], [9.805, 2.768, 3.978], [10.571, 4.088, 6.413], [1.307, 10.941, 10.422]], "O": [[0.89, 9.461, 2.742], [1.242, 10.674, 6.118], [9.191, 10.928, 3.71], [3.616, 8.661, 1.718], [6.811, 2.024, 10.071], [6.59, 3.587, 4.12], [4.882, 4.331, 2.253], [7.234, 10.077, 6.186], [3.377, 3.304, 6.811], [10.898, 5.413, 3.841], [2.888, 0.34, 1.593], [4.922, 3.994, 9.409], [3.372, 10.237, 4.07], [8.778, 6.299, 5.059], [1.749, 2.317, 0.165], [4.554, 6.269, 0.11], [8.537, 3.739, 8.774], [10.369, 3.233, 0.857], [5.766, 10.805, 8.702], [3.572, 6.722, 8.557], [6.009, 2.412, 7.535], [1.901, 5.797, 6.419], [0.203, 2.079, 8.703], [3.405, 9.378, 8.956], [8.324, 0.46, 8.146], [9.858, 5.572, 0.034], [10.021, 9.529, 7.229], [8.511, 4.775, 2.493], [4.464, 4.927, 4.951]], "Si": [[5.484, 4.856, 3.695], [1.498, 0.757, 0.824], [3.762, 8.194, 7.73], [1.448, 5.22, 3.174], [7.929, 0.197, 2.498]]}}, "structure_relaxed_by_dft": {"cubic_cell_side_angstrom": 11.062, "positions_angstrom": {"Al": [[6.7, 7.503, 7.963], [10.961, 6.966, 0.486], [10.108, 8.211, 8.682], [10.374, 10.415, 2.475], [2.097, 7.206, 5.302], [9.282, 6.127, 3.333], [10.113, 2.115, 2.313], [4.854, 5.758, 9.443], [0.673, 9.11, 6.698], [5.729, 10.084, 6.993], [6.791, 1.2, 8.547], [3.969, 11.058, 8.419], [8.099, 3.179, 3.28], [0.923, 3.924, 0.269], [0.439, 7.885, 3.427], [8.907, 8.46, 1.018], [8.363, 9.842, 7.506], [6.901, 3.775, 9.603], [8.959, 4.309, 0.816], [1.679, 1.5, 9.479], [0.017, 3.748, 4.699], [2.665, 9.898, 2.548], [1.667, 9.195, 9.882], [4.321, 2.808, 8.152], [2.889, 10.205, 5.741], [2.856, 4.416, 5.665]], "Ba": [[10.141, 0.973, 6.035], [4.693, 1.54, 4.468], [5.758, 9.701, 0.372], [7.397, 4.462, 6.447], [5.819, 8.731, 4.126], [9.461, 0.842, 10.47], [4.71, 2.3, 0.634]], "Hf": [[10.508, 3.962, 8.431], [10.487, 6.166, 6.116], [8.31, 6.58, 10.062], [1.426, 6.375, 8.744], [6.283, 5.904, 1.312], [2.903, 6.812, 1.227]], "N": [[1.075, 4.631, 9.64], [7.355, 4.674, 0.05], [6.204, 6.306, 3.31], [1.53, 5.144, 1.492], [1.628, 7.499, 10.864], [1.821, 3.886, 4.226], [6.277, 10.964, 2.689], [0.901, 8.429, 8.426], [0.181, 0.818, 1.855], [8.793, 10.203, 1.377], [7.342, 7.511, 0.605], [2.109, 6.814, 3.436], [10.305, 6.285, 8.141], [6.571, 5.919, 8.76], [3.456, 1.526, 9.137], [0.346, 7.882, 5.277], [8.258, 1.883, 1.97], [8.158, 8.304, 8.519], [2.808, 8.454, 6.369], [9.874, 8.1, 10.538], [10.083, 7.45, 2.252], [4.246, 11.025, 6.592], [5.343, 8.318, 7.238], [9.774, 2.792, 3.983], [10.577, 4.073, 6.423], [1.301, 10.926, 10.42]], "O": [[0.888, 9.462, 2.741], [1.253, 10.685, 6.129], [9.181, 10.967, 3.708], [3.612, 8.642, 1.734], [6.799, 2.021, 10.08], [6.582, 3.591, 4.122], [4.877, 4.303, 2.254], [7.242, 10.052, 6.176], [3.348, 3.317, 6.854], [10.911, 5.396, 3.826], [2.878, 0.323, 1.595], [4.919, 3.987, 9.425], [3.366, 10.232, 4.076], [8.796, 6.279, 5.042], [1.744, 2.293, 0.157], [4.566, 6.262, 0.106], [8.527, 3.715, 8.767], [10.384, 3.248, 0.871], [5.777, 10.793, 8.706], [3.568, 6.711, 8.552], [6.005, 2.42, 7.542], [1.87, 5.807, 6.417], [0.189, 2.069, 8.711], [3.405, 9.37, 8.968], [8.325, 0.453, 8.14], [9.878, 5.588, 0.028], [10.044, 9.532, 7.227], [8.478, 4.802, 2.468], [4.432, 4.893, 4.955]], "Si": [[5.459, 4.853, 3.699], [1.483, 0.741, 0.824], [3.754, 8.191, 7.738], [1.479, 5.198, 3.18], [7.924, 0.226, 2.491]]}}, "run_times": ["melt and quench on the learned potential PET-MAD-S 1.6 (with VASP's single points, to correct its pressure), 6 runs (99 to 102 atoms): 6,360 to 7,064 s each on 4 vCPUs (AMD EPYC).", "r²SCAN+rVV10 relaxation in VASP, 6 runs (99 to 102 atoms): 376 to 716 s each on 16 vCPUs (AMD EPYC).", "r²SCAN response to a field in VASP, 4 runs (99 to 102 atoms): 1,175 to 1,687 s each on 16 vCPUs (AMD EPYC).", "r²SCAN+rVV10 force constants in VASP, 4 runs (99 to 102 atoms): 729 to 962 s each on 16 vCPUs (AMD EPYC).", "r²SCAN+rVV10 elastic constants in VASP, 6 runs (99 to 102 atoms): 966 to 1,246 s each on 16 vCPUs (AMD EPYC).", "HSE06 levels in VASP, 4 runs (99 to 102 atoms): 131 to 273 s each on 16 vCPUs (AMD EPYC, Intel Xeon).", "r²SCAN optical spectrum in VASP, 4 runs (99 to 102 atoms): 446 to 663 s each on 16 vCPUs (AMD EPYC, Intel Xeon)."]}